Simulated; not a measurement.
{"formula": "Ca2HfZrN4", "space_group": "P2/m", "property": "elastic stiffness", "method": {"name": "r²SCAN, from the stresses under strains of about 1% with the atoms relaxed, at 0 K", "program": "dft", "known_error": "In our tests of r²SCAN on semiconductors and insulators without moments, the bulk modulus was typically 6% from the measured one (167 crystals), and the shear modulus 4%, mostly too high (57)."}, "notes": ["The constants are the independent ones, in Voigt's notation, with x along a and y in the plane of a and b.", "The first three moduli are a polycrystal's, as Hill's means of Reuss's and Voigt's bounds, and they give the sound speeds and the Debye temperature. The hydrostatic bulk modulus is a single crystal's, in the limit of zero pressure. The minimum conductivity is Cahill's estimate of what vibrations alone would carry in the same solid fully disordered, at high temperature, and isn't the crystal's.", "An elastically stable crystal can still have unstable vibrations.", "The values leave out spin–orbit coupling."], "structure": {"cell": {"a": 5.706, "b": 3.294, "c": 5.904, "beta": 108.8}, "sites": [["Ca", "1a", 0, 0, 0], ["Ca", "1e", 0.5, 0.5, 0], ["Hf", "1f", 0, 0.5, 0.5], ["Zr", "1g", 0.5, 0, 0.5], ["N", "2m", 0.236, 0, 0.7137], ["N", "2n", 0.26, 0.5, 0.2859]], "relaxed_in": "r²SCAN", "starting_structure": "a calculated one from the Alexandria database"}, "values": {"bulk_modulus_GPa": 178, "shear_modulus_GPa": 137, "young_modulus_GPa": 327, "poisson_ratio": 0.19, "elastically_stable": true, "elastic_constants_GPa": {"C11": 389, "C12": 88.7, "C13": 72.6, "C22": 389, "C23": 72.8, "C33": 360, "C44": 120, "C55": 119, "C66": 150, "C15": -2.6, "C25": 2.7, "C35": 0.0, "C46": 2.7}, "density_g_per_cm3": 6.42, "hydrostatic_bulk_modulus_GPa": 178, "bulk_modulus_bounds_GPa": [178, 178], "shear_modulus_bounds_GPa": [136, 138], "universal_anisotropy_index": 0.07, "bulk_over_shear_modulus": 1.3, "young_moduli_along_x_y_z_GPa": [360, 360, 337], "linear_compressibilities_along_x_y_z_per_TPa": [1.78, 1.78, 2.06], "longitudinal_sound_speed_km_per_s": 7.5, "transverse_sound_speed_km_per_s": 4.62, "mean_sound_speed_km_per_s": 5.1, "debye_temperature_K": 644, "minimum_lattice_thermal_conductivity_W_per_m_K": 1.7}, "ground_state": {"method": "r²SCAN", "program": "dft", "energy_above_hull_meV_per_atom": 1, "magnetic_order": "none"}, "notes_on_the_results": {"notes": ["The remaining notes are on the crystal's structure and ground state.", "At its size, the gap in r²SCAN is typically 20 to 40% too narrow, by our tests, and can be under half the real one."]}, "run_times": {"this_property": ["r²SCAN relaxation in a fixed cell for the elastic constants, 8 runs (8 atoms, 480 k-points, 3 steps): 12 to 26 s each on 16 vCPUs (AMD EPYC), summing to 2.5 min."]}}